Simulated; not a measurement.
{"formula": "Rb2AuInI6", "space_group": "P1", "property": "relaxed structure and formation energy", "method": {"name": "r²SCAN+rVV10", "program": "our DFT code"}, "notes": ["The values with spin–orbit coupling rest on a further run, with no atom moved. All the others leave it out. In our tests on six compounds, our DFT code and VASP differed by 0.01 eV per atom on average in the coupling's effect on the formation energy.", "The hull is built from a list of measured and predicted phases of these elements, in the same method. Most of those were relaxed by a learned potential and then loosely by DFT, which in a few left the potential's cell as it was.", "In our tests the cohesive energies of 22 transition metals missed by 0.4 eV per atom on average, and a compound carries its elements' errors in proportion.", "A label such as Rb1 counts that element's sites, in the structure's order.", "The formation energy is relative to bcc Rb, fcc Au, fcc In and solid I₂.", "In our tests on compounds of Rh, Ir, Pd, Pt or Au with oxygen or a halogen, the gap in r²SCAN+rVV10 was typically 30 to 50% narrower than HSE06's, which may itself be too wide.", "With spin–orbit coupling a gap in r²SCAN+rVV10 is usually too narrow, so it needn't be nearer the real one than the gap without."], "caution": "Some of these results are doubtful; see the notes after them.", "structure": {"cell": {"a": 7.749, "b": 8.599, "c": 8.255, "alpha": 62.17, "beta": 80.85, "gamma": 64.09}, "sites": [["Rb", "1a", 0, 0, 0], ["Rb", "1a", 0.3716, 0.1645, 0.371], ["Au", "1a", 0.4549, 0.4217, 0.8723], ["In", "1a", 0.7759, 0.4347, 0.3397], ["I", "1a", 0.42, 0.7578, 0.8002], ["I", "1a", 0.3903, 0.5937, 0.3701], ["I", "1a", 0.4962, 0.079, 0.9607], ["I", "1a", 0.8853, 1.0443, 0.4481], ["I", "1a", 0.9495, 0.4522, 0.5923], ["I", "1a", 0.9664, 0.5516, 0.0288]], "relaxed_in": "r²SCAN+rVV10", "before_relaxation": {"source": "a calculated one from the Alexandria database", "space_group": "P1", "cell": {"a": 8.036, "b": 8.473, "c": 9.341, "alpha": 65.13, "beta": 81.95, "gamma": 64.14}, "sites": [["Rb", "1a", 0, 0, 0], ["Rb", "1a", 0.3743, 0.0654, 0.3839], ["Au", "1a", 0.4411, 0.3894, 0.8976], ["In", "1a", 0.7816, 0.345, 0.3557], ["I", "1a", 0.3739, 0.7464, 0.7969], ["I", "1a", 0.4039, 0.5307, 0.3585], ["I", "1a", 0.5187, 0.0295, 0.999], ["I", "1a", 0.8786, 0.9585, 0.4352], ["I", "1a", 0.952, 0.3762, 0.5744], ["I", "1a", 0.9564, 0.4537, 0.0782]]}}, "values": {"formation_energy_eV_per_atom": -0.923, "energy_above_hull_meV_per_atom": 47, "cohesive_energy_eV_per_atom": 2.61, "band_gap_eV": 1.98, "gap_is_direct": false, "least_direct_gap_eV": 2.2, "density_g_per_cm3": 4.73, "volume_Å3_per_atom": 43.69, "magnetic_order": "none", "formation_energy_with_spin_orbit_eV_per_atom": -0.905, "band_gap_with_spin_orbit_eV": 1.81, "least_direct_gap_with_spin_orbit_eV": 1.97, "dimensions_of_bonding": 3, "is_polar": true, "nearest_neighbours_Å": {"Au–I": 2.56, "In–I": 2.72, "Rb–I": 3.55}, "neighbours": {"Rb1": "7 I at 3.64 to 4.13 Å and 1 Au at 4.07 Å [1 more I at 4.59 Å]", "Rb2": "7 I at 3.55 to 4.21 Å, 1 Au at 3.76 Å and 1 In at 4.15 Å [2 more I at 4.77 to 4.85 Å]", "Au": "2 I at 2.56 Å (177° apart) [2 more I at 3.65 to 3.73 Å]", "In": "4 I at 2.72 to 2.78 Å [InI₄ tetrahedron, angles 104 to 126°]", "I1": "1 Au at 2.56 Å and 2 Rb at 3.55 and 3.64 Å", "I2, I5 and I6": "1 In at 2.72 to 2.75 Å and 2 Rb at 3.67 to 3.93 Å", "I3": "1 Au at 2.56 Å and 3 Rb (1 at 3.69, 1 at 3.70 and 1 at 4.13 Å)", "I4": "1 In at 2.78 Å and 3 Rb (1 at 3.73, 1 at 3.82 and 1 at 4.21 Å)"}, "lowest_mixture_of_other_formulas": [{"formula": "RbInI4", "space_group": "R3c", "share_of_atoms": 0.6, "formation_energy_eV_per_atom": -1.017, "structure_is_from": "the Materials Project"}, {"formula": "RbAuI3", "space_group": "P2_1/c", "share_of_atoms": 0.25, "formation_energy_eV_per_atom": -0.756, "structure_is_by_analogy": true}, {"formula": "RbI", "space_group": "Fm-3m", "share_of_atoms": 0.1, "formation_energy_eV_per_atom": -1.71, "structure_is_from": "the Materials Project"}, {"formula": "Au", "share_of_atoms": 0.05}], "energy_above_that_mixture_meV_per_atom": 47}, "notes_on_the_results": {"notes": ["DFT reaches this structure both by itself and after a learned potential has taken the relaxation's first steps. No distortion of lower symmetry was looked for, except any that an order of spins or orbitals brings, so the crystal may be unstable against one.", "The crystal's relaxation moved far from the starting structure.", "The RbAuI₃ in the mixture lies 3 meV per atom below a measured form, which is in space group C2/m (COD 2206809).", "Another structure of this formula, one from the Materials Project in space group Fm-3m, lies 50 meV per atom above the crystal.", "No moments survive from a start with parallel spins.", "The band gap is indirect, from the zone-boundary point k = (0, 0.5, 0) to Γ. The least direct gap lies at Γ. Here k is in the reciprocal axes of the conventional cell."], "on_the_method": {"known_error": "On compounds with a large volume per atom in our tests, it missed measured formation enthalpies by 0.06 eV per atom and volumes by 1.7% on average. Its competing phases and elements may have used any of our builds. Put on one zero, their energies agreed within 0.13 meV per atom in nine of ten, but about one magnetic run in fifty ended in another state."}}, "run_times": {"relaxation_and_ground_state": ["The learned potential PET-MAD, first guess at the structure, which DFT may not use (10 atoms): 17 s on 4 vCPUs (AMD EPYC).", "Our DFT code, r²SCAN+rVV10 single point, 2 runs (10 atoms, 3×3×3 k-mesh, spin-polarised): 13 to 14 s each on 16 vCPUs.", "Our DFT code, r²SCAN+rVV10 single point (10 atoms, 18 k-points): 16 s on 4 vCPUs (Intel Xeon).", "Our DFT code, r²SCAN+rVV10 relaxation, 5 runs (10 atoms): from 9 s (18 k-points, 2 steps) to 30 s (3×3×3 k-mesh, 10 steps) on 16 vCPUs, summing to 85 s.", "Our DFT code, r²SCAN+rVV10 single point with band energies, 2 runs (10 atoms, 3×3×3 k-mesh): 13 s (bands at 29 k-points) and 22 s (bands at 124 k-points) on 16 vCPUs (Intel Xeon).", "Our DFT code, r²SCAN+rVV10 single point with band energies (10 atoms, 3×3×3 k-mesh, bands at 15 k-points): 31 s on 4 vCPUs (Intel Xeon).", "Our DFT code, r²SCAN+rVV10+SOC single point with band energies, 2 runs (10 atoms, 18 k-points): 20 s (with a search for the band edges over many further k-points) and 40 s (bands at 14 k-points) on 16 vCPUs.", "Together these used 59 vCPU-minutes."]}}